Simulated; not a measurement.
{"material": "amorphous SiO₂/largely crystalline HfO₂ with an oxide layer of 75% Mo and 25% Sc", "family": "dipole layers between amorphous silica and largely crystalline hafnia", "design": {"dopant": "Sc", "codopant": "Mo", "share": 75}, "added_cations_1e14_per_cm2": {"Mo": 5.44, "Sc": 1.81}, "method": "Learned potentials made this structure. NEP89 quenched the two films, and PET-MAD relaxed them, and then, with every mass set to 25 u, melted the middle of the stack at 5000 K, held it at 3200 K for 4.5 ps, cooled it to 1400 K in 9 ps and then to 100 K, and relaxed it. r²SCAN at 500 eV (PAW, Γ point, dipole correction) then relaxed it for up to 12 steps, towards 0.12 eV/Å. Atoms tagged 0 stayed where the potentials put them, and those tagged 2 moved as one body. The undoped stacks' and crystalline oxides' values were calculated beforehand in the DFT code, with the same PAW files. A threshold shift is the vacuum step of a blank, which is the same stack with a layer of HfO₂, less this stack's.", "check_against_measurements": "This method missed its check: for six elements, differences between mean shifts were 0.32 V off, where 0.25 was allowed and predicting no change gives 0.44. That supports a large change's direction, and not its size. The other quantities are unchecked. No measured shift was compared for Mo. Measured with Sc alone, in other stacks: −0.05 V for a whole film of its oxide, with fixed charge taken out (Adachi et al., ECS Transactions 11(4), 157, 2007).", "limits": "There is no silicon channel, gate metal or fixed charge, and the layer was put at the interface by hand. The potentials have no explicit long-range electrostatics. PET-MAD's energies favour large dipoles more than r²SCAN's do, so it probably exaggerates differences between layers. The slab's free faces can set its gap. The melt's height is fixed by an assumed volume for each oxide, which the added thickness mostly repeats.", "note": "This is one small glass. Its step scatters from glass to glass by 0.6 to 1.2 V, depending on the layer, so only the mean of many is a prediction. A state's shares are as the DFT code divides it among the atoms, and another division would give other shares.", "zero_of_the_shifts": "The blank only adds HfO₂ to HfO₂, which should shift nothing, yet its vacuum step lies 0.26 ± 0.05 V from that of the stack with no layer, for an unknown cause. So the zero of these shifts is unsure by about that much, and those from the blank were mostly more negative than the measured ones. This layer's mean shift is negative from the blank and positive from the stack with no layer, so the calculation doesn't show which way it moves a threshold.", "threshold_shift_of_all_cells_V": {"mean": -0.142, "standard_error": 0.07, "cells": 127, "mean_from_the_stack_with_no_layer": 0.121}, "r2SCAN": {"vacuum_step_hafnia_less_silica_eV": -1.996, "slab_gap_eV": 2.651, "highest_filled_state_shares": {"O": 0.94, "Si": 0.0, "Hf": 0.05, "Mo": 0.0, "Sc": 0.0}, "lowest_empty_state_shares": {"O": 0.34, "Si": 0.0, "Hf": 0.04, "Mo": 0.62, "Sc": 0.0}, "threshold_shift_V": 0.219, "largest_force_left_eV_per_angstrom": 0.094, "dopants": {"Mo": {"effective_coordination_number": 3.84, "oxygen_bond_angstrom": 1.775, "share_of_its_oxygens_on_Si": 0.16, "share_of_its_oxygens_on_Hf": 0.44}, "Sc": {"effective_coordination_number": 4.64, "oxygen_bond_angstrom": 2.054, "share_of_its_oxygens_on_Si": 0.4, "share_of_its_oxygens_on_Hf": 0.3}}, "Si_O_Si_bridges": 43, "oxygens_on_one_Si": 10, "O_O_bonds": 0}, "structure_from_the_learned_potentials": {"cell_angstrom": [10.5, 10.5, 31.0], "elements": "O O Si O Si Si Si O O O O Si O O O O O O O Si O Si O Si O Si Si O O Si O Si O O O O O Si O O Si O Si Si O O Si O O O O Si Si O O O Si O Si O O O O O O O O Si O Si Si O O O O O Hf O O Hf Hf Hf O O Hf O O O O O Hf O O Hf Hf Hf Hf O O O O O Hf O Hf O O O Hf O O O O O O O Hf Hf Hf Hf Hf O Hf Hf O O O O O O Hf O O Hf O O O Hf O O Hf O O O O Mo O O O O O O Mo O Mo O O O Mo O Mo O O O O Sc O Sc O Mo O O O", "tags": "10101110010010010110101010010010010000111011101000000100111001110110001011212111111121122221121212111121122121122222111111212111111121111221111111111111111111111111111111111", "positions_angstrom": [[3.422, 1.155, 10.147], [4.858, 1.587, 7.852], [5.13, 7.046, 9.683], [4.294, 5.002, 6.93], [9.214, 1.388, 11.323], [0.944, 0.019, 13.019], [2.949, 10.36, 11.01], [9.667, 4.363, 6.335], [8.791, 8.791, 8.478], [2.371, 0.448, 12.391], [9.619, 6.216, 7.998], [8.195, 3.984, 6.955], [2.898, 2.492, 14.171], [8.882, 0.385, 5.383], [7.023, 5.058, 6.599], [9.377, 2.9, 10.753], [2.601, 3.229, 6.119], [5.714, 7.914, 19.351], [6.72, 2.986, 10.462], [2.325, 1.642, 6.22], [10.282, 7.608, 10.324], [7.65, 1.052, 6.229], [1.814, 9.397, 10.338], [9.894, 7.629, 8.734], [4.16, 9.366, 11.365], [5.708, 5.776, 7.187], [1.197, 8.036, 6.459], [0.634, 8.976, 12.575], [0.794, 8.129, 8.056], [0.125, 5.529, 6.904], [6.106, 8.273, 10.098], [8.999, 10.402, 8.484], [2.305, 1.253, 7.823], [3.528, 7.354, 20.897], [0.942, 1.291, 5.477], [7.701, 0.554, 7.781], [5.988, 5.991, 8.775], [3.509, 1.893, 8.729], [6.087, 0.383, 10.695], [6.481, 9.049, 12.65], [3.376, 6.399, 12.157], [0.524, 9.231, 5.606], [5.784, 9.383, 11.262], [0.737, 0.591, 16.142], [0.371, 8.178, 17.237], [8.339, 3.732, 8.552], [1.033, 8.217, 11.184], [3.242, 3.494, 8.739], [4.696, 9.592, 7.295], [5.389, 7.23, 6.525], [7.774, 2.646, 6.176], [4.857, 0.524, 6.594], [4.173, 8.086, 7.203], [4.532, 6.389, 11.022], [3.883, 7.493, 8.697], [3.593, 0.827, 5.61], [8.132, 3.743, 10.134], [9.968, 9.76, 20.26], [3.984, 8.023, 14.857], [1.544, 5.079, 7.564], [6.196, 0.616, 5.696], [7.842, 1.408, 12.208], [0.958, 0.21, 14.597], [9.598, 4.787, 13.346], [0.556, 6.672, 5.838], [9.164, 0.396, 10.024], [1.995, 6.954, 11.535], [10.387, 0.167, 5.963], [2.803, 8.039, 6.342], [2.924, 4.26, 7.334], [6.428, 1.75, 11.485], [10.269, 0.291, 7.574], [5.049, 2.593, 22.16], [8.435, 0.993, 22.818], [6.078, 4.448, 23.793], [3.647, 2.974, 18.715], [1.804, 6.194, 24.77], [5.094, 6.191, 22.346], [3.776, 9.742, 14.704], [1.701, 6.33, 20.872], [1.481, 2.641, 21.016], [3.059, 0.866, 18.559], [4.38, 4.446, 20.696], [8.522, 7.995, 22.758], [9.489, 0.946, 24.548], [10.025, 6.001, 20.714], [2.915, 1.066, 21.008], [6.077, 0.948, 23.8], [8.275, 2.695, 24.894], [3.133, 7.946, 24.731], [6.966, 6.2, 23.175], [7.263, 10.112, 18.342], [0.425, 1.026, 21.771], [1.804, 9.692, 24.773], [4.053, 7.933, 22.871], [6.967, 2.697, 23.175], [8.569, 4.581, 20.646], [8.273, 6.19, 24.89], [8.625, 7.523, 18.835], [8.917, 7.466, 12.867], [0.744, 8.021, 21.431], [1.987, 4.491, 21.633], [9.49, 4.446, 24.535], [2.499, 9.541, 19.393], [5.365, 6.228, 20.191], [3.129, 0.944, 24.721], [0.052, 2.688, 23.831], [9.693, 0.166, 16.475], [6.967, 9.698, 23.178], [8.44, 4.442, 22.747], [2.076, 6.444, 18.847], [8.272, 9.692, 24.901], [0.051, 6.193, 23.834], [0.051, 9.692, 23.843], [6.076, 7.948, 23.802], [0.764, 4.441, 25.607], [3.874, 4.43, 22.769], [4.016, 0.915, 22.848], [5.471, 2.9, 19.951], [10.461, 2.856, 18.181], [8.015, 0.897, 17.116], [4.045, 1.434, 16.558], [9.489, 7.946, 24.543], [9.204, 7.91, 20.779], [3.131, 4.448, 24.719], [7.361, 6.341, 21.144], [4.976, 0.941, 19.556], [2.596, 9.647, 22.838], [6.974, 5.922, 13.573], [6.434, 2.574, 17.969], [6.033, 9.742, 19.76], [5.076, 9.687, 22.105], [0.763, 0.946, 25.617], [9.086, 1.046, 20.823], [2.987, 7.58, 16.011], [9.511, 5.858, 16.597], [1.234, 1.54, 19.209], [1.802, 2.693, 24.768], [0.762, 7.94, 25.615], [7.54, 9.807, 21.123], [1.432, 9.912, 21.029], [2.643, 6.323, 22.955], [9.004, 1.568, 18.817], [2.645, 2.604, 22.937], [3.783, 7.272, 13.453], [4.784, 10.449, 16.06], [10.362, 0.996, 12.341], [6.71, 4.597, 19.45], [3.275, 4.832, 12.598], [8.596, 2.922, 16.6], [9.961, 3.037, 20.715], [2.55, 4.623, 16.59], [2.929, 4.726, 18.209], [5.042, 3.989, 14.764], [8.468, 5.802, 12.606], [4.482, 5.607, 18.36], [1.346, 4.045, 19.144], [4.448, 9.623, 17.606], [7.494, 4.034, 17.572], [6.787, 5.235, 16.645], [9.266, 7.461, 17.11], [6.483, 0.401, 15.728], [0.833, 2.168, 16.556], [8.292, 8.24, 15.841], [5.524, 8.133, 15.317], [2.309, 8.291, 17.684], [9.047, 4.399, 18.628], [7.128, 7.948, 14.135], [1.913, 10.365, 17.032], [4.124, 3.405, 13.481], [8.141, 5.22, 10.817], [5.245, 2.224, 12.49], [7.35, 2.601, 21.033]]}, "structure_after_r2SCAN": {"cell_angstrom": [10.5, 10.5, 31.0], "elements": "O O Si O Si Si Si O O O O Si O O O O O O O Si O Si O Si O Si Si O O Si O Si O O O O O Si O O Si O Si Si O O Si O O O O Si Si O O O Si O Si O O O O O O O O Si O Si Si O O O O O Hf O O Hf Hf Hf O O Hf O O O O O Hf O O Hf Hf Hf Hf O O O O O Hf O Hf O O O Hf O O O O O O O Hf Hf Hf Hf Hf O Hf Hf O O O O O O Hf O O Hf O O O Hf O O Hf O O O O Mo O O O O O O Mo O Mo O O O Mo O Mo O O O O Sc O Sc O Mo O O O", "tags": "10101110010010010110101010010010010000111011101000000100111001110110001011212111111121122221121212111121122121122222111111212111111121111221111111111111111111111111111111111", "positions_angstrom": [[3.421, 1.116, 10.135], [4.858, 1.587, 7.852], [5.112, 7.014, 9.682], [4.294, 5.002, 6.93], [9.207, 1.348, 11.332], [0.924, -0.075, 12.981], [2.962, 10.31, 10.992], [9.667, 4.363, 6.335], [8.791, 8.791, 8.478], [2.347, 0.375, 12.367], [9.619, 6.216, 7.998], [8.195, 3.984, 6.955], [2.801, 2.362, 14.133], [8.882, 0.385, 5.383], [7.023, 5.058, 6.599], [9.378, 2.855, 10.752], [2.601, 3.229, 6.119], [5.579, 7.473, 19.297], [6.724, 2.933, 10.461], [2.325, 1.642, 6.22], [10.244, 7.591, 10.321], [7.65, 1.052, 6.229], [1.844, 9.327, 10.319], [9.894, 7.629, 8.734], [4.175, 9.336, 11.399], [5.708, 5.776, 7.187], [1.197, 8.036, 6.459], [0.6, 8.889, 12.526], [0.794, 8.129, 8.056], [0.125, 5.529, 6.904], [6.102, 8.209, 10.138], [8.999, 10.402, 8.484], [2.305, 1.253, 7.823], [3.379, 6.906, 20.843], [0.942, 1.291, 5.477], [7.701, 0.554, 7.781], [5.988, 5.991, 8.775], [3.509, 1.893, 8.729], [6.108, 0.326, 10.678], [6.516, 9.019, 12.656], [3.296, 6.22, 12.053], [0.524, 9.231, 5.606], [5.795, 9.342, 11.27], [0.655, 0.257, 16.118], [0.22, 7.712, 17.164], [8.339, 3.732, 8.552], [1.032, 8.153, 11.138], [3.242, 3.494, 8.739], [4.696, 9.592, 7.295], [5.389, 7.23, 6.525], [7.774, 2.646, 6.176], [4.857, 0.524, 6.594], [4.173, 8.086, 7.203], [4.491, 6.294, 10.975], [3.883, 7.493, 8.697], [3.593, 0.827, 5.61], [8.133, 3.692, 10.13], [9.822, 9.323, 20.194], [3.856, 7.712, 14.824], [1.544, 5.079, 7.564], [6.196, 0.616, 5.696], [7.834, 1.365, 12.213], [0.932, 0.033, 14.564], [8.76, 4.205, 13.541], [0.556, 6.672, 5.838], [9.166, 0.367, 10.028], [1.944, 6.85, 11.448], [10.387, 0.167, 5.963], [2.803, 8.039, 6.342], [2.924, 4.26, 7.334], [6.426, 1.692, 11.477], [10.269, 0.291, 7.574], [4.902, 2.184, 22.088], [8.288, 0.55, 22.749], [5.934, 4.012, 23.722], [3.502, 2.544, 18.652], [1.659, 5.758, 24.699], [4.951, 5.742, 22.29], [3.598, 9.41, 14.677], [1.52, 5.847, 20.823], [1.325, 2.213, 21.023], [2.929, 0.465, 18.506], [4.089, 4.032, 20.618], [8.377, 7.571, 22.694], [9.344, 0.509, 24.476], [9.86, 5.557, 20.658], [2.761, 0.637, 20.97], [5.932, 0.511, 23.729], [8.13, 2.259, 24.823], [2.989, 7.51, 24.66], [6.822, 5.764, 23.104], [7.165, 9.696, 18.284], [0.255, 0.583, 21.719], [1.659, 9.255, 24.702], [3.908, 7.501, 22.8], [6.823, 2.26, 23.104], [8.39, 4.143, 20.568], [8.128, 5.754, 24.819], [8.468, 7.12, 18.795], [8.893, 7.028, 13.243], [0.604, 7.573, 21.345], [1.711, 4.056, 21.729], [9.346, 4.01, 24.464], [2.375, 9.119, 19.338], [5.183, 5.808, 20.131], [2.985, 0.507, 24.65], [-0.092, 2.251, 23.76], [9.628, -0.231, 16.398], [6.822, 9.261, 23.107], [8.296, 4.002, 22.676], [1.929, 6.021, 18.81], [8.128, 9.255, 24.829], [-0.093, 5.757, 23.763], [-0.094, 9.255, 23.772], [5.932, 7.511, 23.73], [0.619, 4.004, 25.536], [3.713, 4.008, 22.715], [3.878, 0.475, 22.779], [5.283, 2.484, 19.913], [10.345, 2.473, 18.228], [7.924, 0.44, 17.01], [3.875, 1.07, 16.497], [9.344, 7.51, 24.472], [9.061, 7.472, 20.722], [2.987, 4.011, 24.648], [7.215, 5.918, 21.086], [4.831, 0.524, 19.548], [2.445, 9.211, 22.774], [6.542, 5.957, 13.336], [6.277, 2.11, 17.973], [5.888, 9.317, 19.641], [4.926, 9.25, 22.055], [0.619, 0.51, 25.546], [8.932, 0.602, 20.742], [2.891, 7.213, 15.983], [9.128, 5.552, 16.451], [1.104, 1.121, 19.196], [1.658, 2.256, 24.697], [0.618, 7.504, 25.544], [7.376, 9.374, 21.044], [1.285, 9.48, 20.958], [2.505, 5.898, 22.896], [8.879, 1.148, 18.729], [2.525, 2.158, 22.89], [3.665, 7.007, 13.408], [4.65, 10.096, 16.011], [10.351, 0.937, 12.346], [6.514, 4.163, 19.433], [3.141, 4.632, 12.396], [8.373, 2.474, 16.45], [9.807, 2.599, 20.618], [2.324, 4.226, 16.594], [2.795, 4.315, 18.189], [4.834, 3.997, 14.644], [8.146, 5.534, 12.704], [4.344, 5.198, 18.281], [1.239, 3.657, 19.212], [4.372, 9.29, 17.591], [7.332, 3.534, 17.497], [6.524, 4.711, 16.629], [9.058, 7.133, 17.06], [6.345, 0.066, 15.656], [0.714, 1.81, 16.604], [8.08, 8.091, 15.92], [5.393, 7.893, 15.286], [2.15, 7.871, 17.645], [8.878, 3.979, 18.548], [7.031, 7.844, 14.118], [1.785, 9.966, 17.001], [3.992, 3.276, 13.385], [8.13, 5.16, 10.846], [5.219, 2.139, 12.466], [7.202, 2.165, 20.976]]}, "run_times": ["melt and quench of 2 cells with the learned potential PET-MAD, 64 runs (173 atoms): 3,276 to 6,754 s each on 4 vCPUs (AMD EPYC).", "r²SCAN relaxation, 128 runs (173 atoms): 110 to 1,056 s each on 16 vCPUs (AMD EPYC, Intel Xeon).", "HSE06 single point, 4 runs (173 atoms): 512 to 878 s each on 16 vCPUs (AMD EPYC, Intel Xeon)."]}